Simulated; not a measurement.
{"formula": "Sr4CaGe3", "space_group": "I4/mcm", "property": "orbital make-up of the electronic states", "method": {"name": "r²SCAN, with Löwdin's projections of the states", "program": "our DFT code", "known_error": "In our tests on 61 crystals, our DFT code and VASP agreed within 0.05 eV on a centre and 1 point on a share nine times in ten, but another choice of orbitals often changes a share by 10 to 60% of itself, and typically moves a centre by 0.1 eV, or by 0.3 for an early metal's d and 0.7 for a metal's p."}, "notes": ["Our DFT code projects the states on free atoms' orbitals, made orthogonal by Löwdin's method, and our own script averages over energy, so counts and shares are approximate.", "A shell's centre is the mean energy of the middle 80% of its filled states, over all its element's atoms, and its marks are the means around their 10% and 90% points. Its count includes its share of the bonds, so a formally empty shell has one too.", "Energies are from the Fermi level, and states are counted down to −17 eV. A shell may have gaps between its marks, so its centre is a mean and needn't be a level. Weight in a distant band can pull a mark far out, and the centre too.", "Densities of states are of both spins, and are converged to about 5%, except beside narrow peaks and in dips. Those at the Fermi level are averaged over about 0.1 eV, so beside a steep edge they take in its tail.", "The rest of the states lies in shells that aren't named, such as most elements' outer s, or in no orbital, as between the atoms. Most metals' empty p shells aren't projected on, so their neighbours' counts and shares take in part of that weight.", "The empty d shells of Sr and Ca are projected on for the shares, and not for the counts.", "The d shells of Sr and Ca are wide enough to take in part of the neighbours' states, so their weight at the Fermi level can be too high."], "caution": "Some of these results are doubtful; see the notes after them.", "values": {"filled_shells": {"Ge 4s": {"electrons_per_atom": 1.7, "centre_eV": -7.27, "lower_mark_eV": -8.6, "upper_mark_eV": -5.5}, "Ge 4p": {"electrons_per_atom": 4.1, "centre_eV": -1.04, "lower_mark_eV": -2.4, "upper_mark_eV": -0.1}}, "states_at_the_fermi_level_per_eV_per_atom": 0.1, "mean_states_per_eV_per_atom_in_ranges_from_the_fermi_level": {"−1.5 to 0 eV": 0.92, "−0.3 to 0 eV": 1.22, "0 to 0.3 eV": 0.06, "0 to 1.5 eV": 0.29}, "shares_at_the_fermi_level_percent": {"Ge 4p": 56, "Sr 4d": 32, "Ca 3d": 9, "the rest": 3}, "states_at_the_fermi_level_per_eV_per_atom_of_its_element": {"Sr 4d": 0.067, "Ca 3d": 0.072, "Ge 4s": 0.0, "Ge 4p": 0.15}}, "structure": {"cell": {"a": 7.997, "c": 15.946}, "sites": [["Sr", "16l", 0.1804, 0.6804, 0.1383], ["Ca", "4c", 0, 0, 0], ["Ge", "4a", 0, 0, 0.25], ["Ge", "8h", 0.3841, 0.8841, 0]], "relaxed_in": "r²SCAN", "starting_structure": "a calculated one, made by putting other elements into a structure from the Materials Project or the Crystallography Open Database and relaxing it with the learned potential PET-OMat"}, "ground_state": {"method": "r²SCAN", "program": "our DFT code", "energy_above_hull_meV_per_atom": 12, "magnetic_order": "none"}, "notes_on_the_results": {"notes": ["Averaged over about 0.1 eV, the curve that gives the ranges' means has 0.776 at its own Fermi level, so the figures at the Fermi level depend much on how the states are smeared and sampled.", "Within 1.5 eV of the Fermi level the density of states, per eV and atom and averaged over about 0.1 eV, is highest (1.40) at −0.10 eV. It stays above half of that from −0.28 to +0.03 eV. Within 1.5 eV of the Fermi level it is lowest (0.058) at +0.15 eV.", "The remaining notes are on the crystal's structure and ground state.", "The ground state's bands, in r²SCAN, touch or overlap only slightly, and that functional can close a real gap."]}, "run_times": {"this_property": ["Our DFT code, r²SCAN single point with density of states, 2 runs (16 atoms, 5×5×5 k-mesh, 9×9×9 k-mesh for the density of states): 40 to 48 s each on 16 vCPUs (AMD EPYC).", "Of these, the runs added for the analysis of the shells (methods run: r²SCAN) used 11 vCPU-minutes.", "Of these, the runs added for the analysis of the Fermi level (methods run: r²SCAN) used 13 vCPU-minutes.", "A calculation may also rest on runs that weren't added for it."]}}